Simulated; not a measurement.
{"formula": "SrCoSb2", "space_group": "P2_1/m", "property": "Mössbauer parameters", "of": {"nucleus": "121Sb"}, "method": {"name": "r²SCAN+rVV10", "program": "dft", "known_error": "In our tests its isomer shifts missed 16 measured ones by 0.5 mm/s on average, and its quadrupole couplings missed 83 measured ones of various elements, three of them Sb's, by 10% in the median."}, "notes": ["The parameters are for atoms at rest. Velocities are for the γ ray of 37.13 keV. The coupling is eQVzz, for the ground level's tabulated quadrupole moment Q of −543 mb (Stone, IAEA, INDC(NDS)-0833, 2021). A site's number counts its element's sites in the structure's order.", "The hyperfine field rests on the calculated magnetic order, leaves out its orbital and dipolar parts, and isn't given as a value. At Sb in Pd₂MnSb it was 15% too large (Phys. Rev. C 13, OSTI 7362589).", "The isomer shift is against InSb, from the density at the nucleus by a straight line that is fitted to the measured shifts of 16 sites. In our tests that line put InSb itself at +0.47 mm/s, and not at zero. How well it ranks similar crystals hasn't been tested.", "Spin–orbit coupling is left out, which can move the gradients at and beside Sb. In our tests it moved some heavy elements' by next to nothing, and Bi's in Bi₂Se₃ by over half.", "The gradients are those of the magnetic state, whose order, uneven filling of the orbitals or slight distortion can give a site a gradient or an asymmetry that the structure's symmetry forbids.", "The remaining notes are on the crystal's structure and ground state.", "r²SCAN puts the magnetic metals Cr, Fe and Co too low in energy beside many of their compounds, so one that has been made can seem unstable, most of all where that element is among its competing phases.", "A non-collinear magnetic order, of which none was calculated, may be lower.", "r²SCAN+rVV10 can give a metal moments that are too large, or that the real one lacks, and can choose the wrong order."], "caution": "The crystal's structure or ground state is in some doubt; see the notes after the results.", "structure": {"cell": {"a": 4.426, "b": 4.375, "c": 10.648, "beta": 91.75}, "sites": [["Sr", "2e", 0.2434, 0.25, 0.2514], ["Co", "2e", 0.7241, 0.25, 0.4993], ["Sb", "2e", 0.2417, 0.25, 0.6217], ["Sb", "2e", 0.7191, 0.25, 0.0025]], "relaxed_in": "r²SCAN+rVV10", "starting_structure": "a calculated one from the Alexandria database"}, "values": {"sites": {"Sb1": {"isomer_shift_mm_per_s": 1.25, "quadrupole_coupling_mm_per_s": -3.11, "Vzz_1e21_V_per_m2": 7.08, "asymmetry": 0.22, "Vzz_axis": "at 85° to its shortest bond (to Co)", "contact_hyperfine_field_T": null}, "Sb2": {"isomer_shift_mm_per_s": -1.23, "quadrupole_coupling_mm_per_s": 17.81, "Vzz_1e21_V_per_m2": -40.6, "asymmetry": 0.17, "Vzz_axis": "along c", "contact_hyperfine_field_T": null}}, "mean_isomer_shift_mm_per_s": 0.01}, "ground_state": {"method": "r²SCAN+rVV10", "program": "dft", "energy_above_hull_meV_per_atom": 102, "magnetic_order": "antiferromagnetic"}, "notes_on_the_results": {"notes": ["At Sb1 the calculation gives a contact hyperfine field of size 1.9 T.", "At Sb2 the calculation gives a contact hyperfine field of size 0.8 T.", "By Löwdin's projections, Sb1's valence shell holds 1.54 s and 3.81 p electrons, of which the p orbital along the axis of Vzz holds 1.23 electrons, and the two across it 1.29 each on average; Sb2's valence shell holds 1.64 s and 3.41 p electrons, of which the p orbital along the axis of Vzz holds 1.44 electrons, and the two across it 0.98 each on average. These counts move charge from anions to cations, so they compare only between sites with like neighbours, and to about 0.03 electron. In our tests such counts followed large changes of a gradient, but not always those of about 10%. In a few test crystals an s electron was worth about −19 mm/s of shift, and a p electron +1.", "The remaining notes are on the crystal's structure and ground state.", "The crystal's relaxation began in space group P4/nmm with 8 atoms in the primitive cell, and didn't keep that symmetry.", "Against the structure on which the magnetic orders were first compared, the lowest one's relaxation strains the crystal by up to 2.4% and shifts atoms by up to 0.14 Å."]}, "run_times": {"this_property": ["r²SCAN+rVV10 single point with electric field gradients, 2 runs (16 atoms, spin-polarised): 2.1 min (240 k-points) and 5.1 min (480 k-points) on 16 vCPUs.", "r²SCAN+rVV10 single point (16 atoms, 256 k-points, spin-polarised): 3.1 min on 16 vCPUs (Intel Xeon).", "Together these used 2.8 vCPU-hours."]}}